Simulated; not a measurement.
{"formula": "Sc2Ir3Ga", "space_group": "P-3m1", "property": "electric field gradients and quadrupole couplings", "method": {"name": "r²SCAN", "program": "dft", "known_error": "These runs use's own PAW data, which differ from the ground state's."}, "notes": ["The gradients are for atoms at rest. Vzz is the tensor's principal value of largest size. A coupling is the size of eQVzz/h, for the isotope's tabulated quadrupole moment Q (Stone, IAEA, INDC(NDS)-0833, 2021). A site's number counts its element's sites in the structure's order.", "Spin–orbit coupling is left out, which can move the gradients at and beside Ir. In our tests it moved some heavy elements' by next to nothing, and Bi's in Bi₂Se₃ by over half."], "caution": "Some of these results are doubtful; see the notes after them.", "structure": {"cell": {"a": 4.443, "c": 10.894}, "sites": [["Sc", "1a", 0, 0, 0], ["Sc", "1b", 0, 0, 0.5], ["Sc", "2d", "1/3", "2/3", 0.1742], ["Ir", "2c", 0, 0, 0.2536], ["Ir", "2d", "1/3", "2/3", 0.419], ["Ir", "2d", "1/3", "2/3", 0.9138], ["Ga", "2d", "1/3", "2/3", 0.6643]], "relaxed_in": "r²SCAN", "starting_structure": "a guess, made by putting other elements into another crystal's structure, and relaxing or resizing it with learned potentials"}, "values": {"sites": {"Sc1": {"Vzz_1e21_V_per_m2": 0.18, "asymmetry": 0.0, "isotope": "45Sc", "quadrupole_coupling_size_MHz": 0.97, "highest_NQR_line_MHz": 0.208}, "Sc2": {"Vzz_1e21_V_per_m2": 0.54, "asymmetry": 0.0, "isotope": "45Sc", "quadrupole_coupling_size_MHz": 2.89, "highest_NQR_line_MHz": 0.619}, "Sc3": {"Vzz_1e21_V_per_m2": 0.01}, "Ir1": {"Vzz_1e21_V_per_m2": 3.42, "asymmetry": 0.0, "Vzz_axis": "along c (towards a neighbouring Sc)", "isotope": "191Ir", "quadrupole_coupling_size_MHz": 67.5, "highest_NQR_line_MHz": 33.8}, "Ir2": {"Vzz_1e21_V_per_m2": 0.86, "asymmetry": 0.0, "Vzz_axis": "along c (along its bonds to Ga and Sc)", "isotope": "191Ir", "quadrupole_coupling_size_MHz": 17.0, "highest_NQR_line_MHz": 8.49}, "Ir3": {"Vzz_1e21_V_per_m2": -3.73, "asymmetry": 0.0, "Vzz_axis": "along c (along its bonds to Ga and Sc)", "isotope": "191Ir", "quadrupole_coupling_size_MHz": 73.5, "highest_NQR_line_MHz": 36.8}, "Ga": {"Vzz_1e21_V_per_m2": -0.4, "asymmetry": 0.0, "isotope": "69Ga", "quadrupole_coupling_size_MHz": 1.64, "highest_NQR_line_MHz": 0.822}}}, "ground_state": {"method": "r²SCAN", "program": "dft", "energy_above_hull_meV_per_atom": 12, "magnetic_order": "none"}, "notes_on_the_results": {"notes": ["At Ir2, a coarser mesh of k-points changes the gradient by 18%.", "By Löwdin's projections in the DFT code, Ir1's d orbitals hold 8.10 electrons, and dxy + dx²−y² − (dxz + dyz)/2 − dz² is −0.01, with z along the axis of Vzz; Ir2's d orbitals hold 8.11 electrons, and dxy + dx²−y² − (dxz + dyz)/2 − dz² is +0.01, with z along the axis of Vzz; Ir3's d orbitals hold 8.09 electrons, and dxy + dx²−y² − (dxz + dyz)/2 − dz² is +0.02, with z along the axis of Vzz. These counts move charge from anions to cations, so they compare only between sites with like neighbours, and to about 0.03 electron. A positive imbalance makes Vzz more positive, but uneven p orbitals, which aren't counted, often outweigh it.", "The gradient at Ir1, Ir2 and Ir3 is less sure than the known error says.", "At Sc1, Sc2, Sc3 and Ga, a coarser mesh of k-points may change the gradient by up to a quarter, or by 0.04 × 10²¹ V/m² where it is small.", "At Sc3 the asymmetry comes out as 0.00, and 45Sc's coupling and highest NQR line as 0.039 and 0.008 MHz. Only Vzz is given as a value, and it shows only that the gradient is near zero, since in a metal so small a one may be mostly the k-mesh's noise.", "The remaining notes are on the crystal's structure and ground state.", "The ground state's bands, in r²SCAN, touch or overlap only slightly, and that functional can close a real gap."]}, "run_times": {"this_property": ["r²SCAN single point with electric field gradients (12 atoms, 1,125 k-points): 76 s on 4 vCPUs (Intel Xeon).", "r²SCAN single point with electric field gradients on a coarser k-mesh as a check (12 atoms, 605 k-points): 55 s on 4 vCPUs (Intel Xeon).", "r²SCAN single point (12 atoms, 605 k-points): 29 s on 4 vCPUs (AMD EPYC).", "Together these used 11 vCPU-minutes."]}}